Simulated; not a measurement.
{"formula": "ScTiPt2", "space_group": "Pmma", "property": "Bader charges", "method": {"name": "r²SCAN, with Bader's analysis of the density", "program": "our DFT code", "known_error": "In our tests on over 100 crystals, our DFT code's and VASP's mean charges of an element differed by 0.01 e in the median, and by about 0.3 e at most, in perchlorates, where our DFT code's match a calculation with all the electrons."}, "notes": ["A Bader charge is not an oxidation state: in a salt it's usually smaller, and in an alloy it also counts how the atoms share the space.", "Our own script averages the atoms' charges, and gives any maximum of the density on a bond between two like atoms of a non-metal or metalloid to those atoms.", "Electrons between the atoms, as in an electride, count as an atom's unless the density has a maximum there.", "The values leave out spin–orbit coupling."], "caution": "The crystal's structure or ground state is in some doubt; see the notes after the results.", "structure": {"cell": {"a": 6.879, "b": 2.893, "c": 6.653}, "sites": [["Sc", "2e", 0.25, 0, 0.0112], ["Ti", "2e", 0.25, 0, 0.4625], ["Pt", "4j", 0.0355, 0.5, 0.727]], "relaxed_in": "r²SCAN", "starting_structure": "a calculated one from the Alexandria database"}, "values": {"mean_charges_e": {"Sc": 1.61, "Ti": 1.53, "Pt": -1.57}, "mean_basin_volumes_Å3": {"Sc": 10.4, "Ti": 9.5, "Pt": 23.2}}, "ground_state": {"method": "r²SCAN", "program": "our DFT code", "energy_above_hull_meV_per_atom": 56, "magnetic_order": "antiferromagnetic", "kind_of_order_is_decided_in_this_method": false}, "notes_on_the_results": {"notes": ["The remaining notes are on the crystal's structure and ground state.", "The magnetic order is undecided, since the lowest states are too close to rank with confidence. DFT often gives a metal weak moments that the real one lacks, so this one's may not be real."]}, "run_times": {"this_property": ["Our DFT code, r²SCAN single point with Bader charges (8 atoms, 672 k-points, spin-polarised): 77 s on 16 vCPUs (AMD EPYC)."]}}